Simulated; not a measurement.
{"formula": "Rb3Bi2Br3Cl6", "space_group": "P321", "property": "orbital make-up of the electronic states", "method": {"name": "r²SCAN+rVV10, with Löwdin's projections of the states", "program": "our DFT code", "known_error": "In our tests on 61 crystals, our DFT code and VASP agreed within 0.05 eV on a centre and 1 point on a share nine times in ten, but another choice of orbitals often changes a share by 10 to 60% of itself, and typically moves a centre by 0.1 eV, or by 0.3 for an early metal's d and 0.7 for a metal's p."}, "notes": ["Our DFT code projects the states on free atoms' orbitals, made orthogonal by Löwdin's method, and our own script averages over energy, so counts and shares are approximate.", "A shell's centre is the mean energy of the middle 80% of its filled states, over all its element's atoms, and its marks are the means around their 10% and 90% points. Its count includes its share of the bonds, so a formally empty shell has one too.", "Energies are from the valence-band top, and states are counted down to −17 eV. A shell may have gaps between its marks, so its centre is a mean and needn't be a level. Weight in a distant band can pull a mark far out, and the centre too.", "The shares of the highest filled and the lowest empty state are means over any states that are degenerate with them. Those within 0.3 eV can differ, since a flatter band nearby can outweigh that state.", "The rest of the states lies in shells that aren't named, such as most elements' outer s, or in no orbital, as between the atoms. Most metals' empty p shells aren't projected on, so their neighbours' counts and shares take in part of that weight.", "These states are calculated without spin–orbit coupling, which would split Bi 6p, Br 4p and Rb 4p.", "The remaining notes are on the crystal's structure and ground state.", "Without spin–orbit coupling, the gap in r²SCAN+rVV10 of a compound of Pb, Bi or Po can be far wider than the real one, as it is in PbTe and Bi₂Te₃.", "With spin–orbit coupling a gap in r²SCAN+rVV10 is usually too narrow, so it needn't be nearer the real one than the gap without."], "caution": "The crystal's structure or ground state is in some doubt; see the notes after the results.", "values": {"filled_shells": {"Rb 4p": {"electrons_per_atom": 6.0, "centre_eV": -9.85, "lower_mark_eV": -9.9, "upper_mark_eV": -9.8}, "Bi 6s": {"electrons_per_atom": 2.0, "centre_eV": -9.3, "lower_mark_eV": -13.9, "upper_mark_eV": -1.5}, "Bi 6p": {"electrons_per_atom": 1.9, "centre_eV": null, "lower_mark_eV": null, "upper_mark_eV": -2.7}, "Br 4p": {"electrons_per_atom": 5.5, "centre_eV": -1.74, "lower_mark_eV": -3.6, "upper_mark_eV": -0.8}, "Cl 3p": {"electrons_per_atom": 5.5, "centre_eV": -2.0, "lower_mark_eV": -3.5, "upper_mark_eV": -1.2}}, "shares_within_0.3_eV_of_the_valence_band_top_percent": {"Cl 3p": 49, "Br 4p": 31, "Bi 6s": 18, "Bi 6p": 1, "the rest": 1}, "shares_within_0.3_eV_of_the_conduction_band_bottom_percent": {"Bi 6p": 66, "Cl 3p": 21, "Br 4p": 2, "Bi 6s": 1, "the rest": 11}, "shares_of_the_highest_filled_state_percent": {"Cl 3p": 51, "Br 4p": 28, "Bi 6s": 20}, "shares_of_the_lowest_empty_state_percent": {"Bi 6p": 68, "Cl 3p": 19, "Br 4p": 1, "the rest": 11}}, "structure": {"cell": {"a": 7.655, "c": 9.522}, "sites": [["Rb", "1a", 0, 0, 0], ["Rb", "2d", "1/3", "2/3", 0.3529], ["Bi", "2d", "1/3", "2/3", 0.7996], ["Br", "3e", 0.4458, 0, 0], ["Cl", "6g", 0.1385, 0.7994, 0.6548]], "relaxed_in": "r²SCAN+rVV10", "starting_structure": "a calculated one, made by putting other elements into a structure from the Materials Project or the Crystallography Open Database and relaxing it with the learned potential PET-OMat"}, "ground_state": {"method": "r²SCAN+rVV10", "program": "our DFT code", "energy_above_hull_meV_per_atom": 51, "magnetic_order": "none"}, "notes_on_the_results": {"notes": ["Part of Bi 6p lies far down, among the s bands, which pull its lower mark down to −14.3 eV, and can pull its centre too, which comes out at −4.91 eV, so neither is given as a value.", "The highest energy at which Rb 4p holds most of the states is −9.78 eV, with no empty range between that and the next filled states.", "The remaining notes are on the crystal's structure and ground state.", "The crystal's relaxation moved far from the starting structure."]}, "run_times": {"this_property": ["Our DFT code, r²SCAN+rVV10 single point with density of states (14 atoms, 48 k-points, 486-point k-mesh for the density of states): 29 s on 16 vCPUs (Intel Xeon)."]}}